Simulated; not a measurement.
{"series": "added Cl, on bare Al(100)", "what_changes": "the coverage", "about": "These values are gathered from the members' own records, and the series may have further members that aren't given here. A pair of members is compared in the methods that have both. The methods disagree on it if two put it in opposite orders, each by more than any stated margin, and it's otherwise too close to tell if one is within that margin. Signs are counted likewise. A percentage is null where the mean size is within the margin. Agreement between methods doesn't show that they're right.", "quantities": [{"quantity": "the mean energy of 1/2 Cl₂(g) → Cl(surface), in eV", "methods_and_checks": ["r²SCAN+rVV10, on the lowest structures that a search on learned potentials and DFT's relaxations found. A mean or a change counts from the starting surface. RPBE and rev-vdW-DF2 are single points on the r²SCAN+rVV10 structures and lattice, and of those only rev-vdW-DF2 has dispersion. The cell keeps the untreated lattice, so a modified layer can be strained. Energies have no zero-point, thermal or spin–orbit terms, and none is a barrier. Against measurements, r²SCAN+rVV10 overbound atoms on metals by a mean 12% of their bonds (28% for halogens), where RPBE erred by 5%, and its shifts of levels were off by 38%. Both missed our marks."], "members": [{"member": "0.8 per nm², or 1/16 for each (1×1) cell of the unreconstructed face", "note": "The added atoms lie on the surface, and break none of its back bonds.", "r²SCAN+rVV10": -2.21, "RPBE": -1.75, "rev-vdW-DF2": -2.07}, {"member": "3.1 per nm², or 1/4 for each (1×1) cell of the unreconstructed face", "note": "Back bonds broken in the cell: 14. Added atoms that lie beneath a neighbour: 0. Atoms other than H, N, O, S and halogens that lie over 1.2 Å from the starting places that they best match: 2 Al (up to 4.7 Å; 2 lifted by over 1.5 Å, and at most 2.0). New bonds among the surface's own atoms: 3 Al–Al.", "r²SCAN+rVV10": -2.36, "RPBE": -1.96, "rev-vdW-DF2": -2.21}, {"member": "6.3 per nm², or 1/2 for each (1×1) cell of the unreconstructed face", "note": "Back bonds broken in the cell: 21. Added atoms that lie beneath a neighbour: 2. Atoms other than H, N, O, S and halogens that lie over 1.2 Å from the starting places that they best match: 3 Al (up to 6.2 Å; 3 lifted by over 1.5 Å, and at most 3.3). New bonds among the surface's own atoms: 4 Al–Al.", "r²SCAN+rVV10": -2.39, "RPBE": -1.98, "rev-vdW-DF2": -2.24}, {"member": "9.4 per nm², or 3/4 for each (1×1) cell of the unreconstructed face", "note": "Back bonds broken in the cell: 27. Added atoms that lie beneath a neighbour: 4. Atoms other than H, N, O, S and halogens that lie over 1.2 Å from the starting places that they best match: 4 Al (up to 4.7 Å; 4 lifted by over 1.5 Å, and at most 3.4). New bonds among the surface's own atoms: 3 Al–Al.", "r²SCAN+rVV10": -2.4, "RPBE": -1.94, "rev-vdW-DF2": -2.22}, {"member": "12.6 per nm², or 1 for each (1×1) cell of the unreconstructed face", "note": "Back bonds broken in the cell: 39. Added atoms that lie beneath a neighbour: 4. Atoms other than H, N, O, S and halogens that lie over 1.2 Å from the starting places that they best match: 6 Al (up to 4.9 Å; 5 lifted by over 1.5 Å, and at most 3.6). New bonds among the surface's own atoms: 6 Al–Al.", "r²SCAN+rVV10": -2.4, "RPBE": -1.92, "rev-vdW-DF2": -2.23}, {"member": "18.9 per nm², or 3/2 for each (1×1) cell of the unreconstructed face", "note": "Back bonds broken in the cell: 52. Added atoms that lie beneath a neighbour: 7. Atoms other than H, N, O, S and halogens that lie over 1.2 Å from the starting places that they best match: 9 Al (up to 6.9 Å; 6 lifted by over 1.5 Å, and at most 6.7). With so many moved, another matching of the atoms could give far fewer broken and new bonds. New bonds among the surface's own atoms: 2 Al–Al.", "r²SCAN+rVV10": -2.38, "RPBE": -1.94, "rev-vdW-DF2": -2.21}], "agreement": {"margin": 0.03, "all methods": {"on_each_member's_sign": {"agree": 6, "disagree": 0}, "on_each_pair's_order": {"agree": 5, "disagree": 1, "too_close_to_tell": 9}}, "RPBE against r²SCAN+rVV10": {"on_each_member's_sign": {"agree": 6, "disagree": 0}, "on_each_pair's_order": {"agree": 5, "disagree": 1, "too_close_to_tell": 9}, "mean_difference": 0.442, "mean_absolute_difference_as_percent_of_the_mean_size": 18.7, "mean_absolute_difference_in_changes_between_members_as_percent_of_their_mean_size": 52.8}, "rev-vdW-DF2 against r²SCAN+rVV10": {"on_each_member's_sign": {"agree": 6, "disagree": 0}, "on_each_pair's_order": {"agree": 5, "disagree": 0, "too_close_to_tell": 10}, "mean_difference": 0.16, "mean_absolute_difference_as_percent_of_the_mean_size": 6.8, "mean_absolute_difference_in_changes_between_members_as_percent_of_their_mean_size": 25.9}}}, {"quantity": "the change of the work function, in eV", "methods_and_checks": [{"for": ["0.8 per nm², or 1/16 for each (1×1) cell of the unreconstructed face"], "about": "r²SCAN+rVV10, on the lowest structures that a search on learned potentials and DFT's relaxations found. A mean or a change counts from the starting surface. RPBE and rev-vdW-DF2 are single points on the r²SCAN+rVV10 structures and lattice, and of those only rev-vdW-DF2 has dispersion. The cell keeps the untreated lattice, so a modified layer can be strained. Energies have no zero-point, thermal or spin–orbit terms, and none is a barrier. Against measurements, r²SCAN+rVV10 overbound atoms on metals by a mean 12% of their bonds (28% for halogens), where RPBE erred by 5%, and its shifts of levels were off by 38%. Both missed our marks."}, {"for": ["3.1 per nm², or 1/4 for each (1×1) cell of the unreconstructed face", "6.3 per nm², or 1/2 for each (1×1) cell of the unreconstructed face", "9.4 per nm², or 3/4 for each (1×1) cell of the unreconstructed face", "12.6 per nm², or 1 for each (1×1) cell of the unreconstructed face", "18.9 per nm², or 3/2 for each (1×1) cell of the unreconstructed face"], "about": "r²SCAN+rVV10, on the lowest structures that a search on learned potentials and DFT's relaxations found. A mean or a change counts from the starting surface. RPBE and rev-vdW-DF2 are single points on the r²SCAN+rVV10 structures and lattice, and of those only rev-vdW-DF2 has dispersion. The cell keeps the untreated lattice, so a modified layer can be strained. Energies have no zero-point, thermal or spin–orbit terms, and none is a barrier. Against measurements, r²SCAN+rVV10 overbound atoms on metals by a mean 12% of their bonds (28% for halogens), where RPBE erred by 5%, and its shifts of levels were off by 38%. Both missed our marks. A rebuilt layer's shift of levels depends on the structure that its search ended in, which all the methods share. In 76 such layers a second search moved it by a mean 22% (0.24 eV) in r²SCAN+rVV10, and by up to 2 eV, with a change of sign. It moved 78 plain overlayers' shifts by a mean 4%, and seven of those by 0.05 to 0.5 eV."}], "members": [{"member": "0.8 per nm², or 1/16 for each (1×1) cell of the unreconstructed face", "r²SCAN+rVV10": 0.04, "RPBE": 0.05, "rev-vdW-DF2": 0.06}, {"member": "3.1 per nm², or 1/4 for each (1×1) cell of the unreconstructed face", "r²SCAN+rVV10": 0.77, "RPBE": 0.79, "rev-vdW-DF2": 0.8}, {"member": "6.3 per nm², or 1/2 for each (1×1) cell of the unreconstructed face", "r²SCAN+rVV10": 1.02, "RPBE": 1.05, "rev-vdW-DF2": 1.05}, {"member": "9.4 per nm², or 3/4 for each (1×1) cell of the unreconstructed face", "r²SCAN+rVV10": 1.15, "RPBE": 1.19, "rev-vdW-DF2": 1.2}, {"member": "12.6 per nm², or 1 for each (1×1) cell of the unreconstructed face", "r²SCAN+rVV10": 1.26, "RPBE": 1.28, "rev-vdW-DF2": 1.29}, {"member": "18.9 per nm², or 3/2 for each (1×1) cell of the unreconstructed face", "r²SCAN+rVV10": 0.63, "RPBE": 0.68, "rev-vdW-DF2": 0.7}], "agreement": {"margin": 0.03, "all methods": {"on_each_member's_sign": {"agree": 6, "disagree": 0}, "on_each_pair's_order": {"agree": 15, "disagree": 0}}, "RPBE against r²SCAN+rVV10": {"on_each_member's_sign": {"agree": 6, "disagree": 0}, "on_each_pair's_order": {"agree": 15, "disagree": 0}, "mean_difference": 0.0283, "mean_absolute_difference_as_percent_of_the_mean_size": 3.5, "mean_absolute_difference_in_changes_between_members_as_percent_of_their_mean_size": 3.4}, "rev-vdW-DF2 against r²SCAN+rVV10": {"on_each_member's_sign": {"agree": 6, "disagree": 0}, "on_each_pair's_order": {"agree": 15, "disagree": 0}, "mean_difference": 0.0383, "mean_absolute_difference_as_percent_of_the_mean_size": 4.7, "mean_absolute_difference_in_changes_between_members_as_percent_of_their_mean_size": 3.9}}}, {"quantity": "the energy to take off AlCl(g), in eV", "methods_and_checks": ["r²SCAN+rVV10. Each value is one local removal from the lowest structure that a search found, with ligands from within 5 Å. What stays behind was only relaxed, so a value is an upper bound, and can jump by several eV between members with the atom that was within reach and how well its hole heals. All the methods share those structures, so their agreement doesn't make such a jump a trend in etching. None has been checked against a measurement. RPBE and rev-vdW-DF2 are single points on the r²SCAN+rVV10 structures and lattice, and of those only rev-vdW-DF2 has dispersion. The cell keeps the untreated lattice, so a modified layer can be strained. Energies have no zero-point, thermal or spin–orbit terms, and none is a barrier."], "members": [{"member": "0.8 per nm², or 1/16 for each (1×1) cell of the unreconstructed face", "note": "Bonds cut: 8 Al–Al and 2 Al–Cl. It had none of its 1 ligand, and took 1 from other atoms.", "r²SCAN+rVV10": 2.44, "RPBE": 1.57, "rev-vdW-DF2": 1.94}, {"member": "3.1 per nm², or 1/4 for each (1×1) cell of the unreconstructed face", "note": "Bonds cut: 1 Al–Al and 2 Al–Cl. It had 1 of its 1 ligand already.", "r²SCAN+rVV10": 2.3, "RPBE": 1.48, "rev-vdW-DF2": 1.84}, {"member": "6.3 per nm², or 1/2 for each (1×1) cell of the unreconstructed face", "note": "Bonds cut: 1 Al–Al and 2 Al–Cl. It had 1 of its 1 ligand already.", "r²SCAN+rVV10": 2.28, "RPBE": 1.47, "rev-vdW-DF2": 1.98}, {"member": "9.4 per nm², or 3/4 for each (1×1) cell of the unreconstructed face", "note": "Bonds cut: 3 Al–Cl. It had 1 of its 1 ligand already.", "r²SCAN+rVV10": 2.37, "RPBE": 1.71, "rev-vdW-DF2": 2.05}, {"member": "12.6 per nm², or 1 for each (1×1) cell of the unreconstructed face", "note": "Bonds cut: 4 Al–Al and 2 Al–Cl. It had 1 of its 1 ligand, but by the net change it left 1 of those behind, and took 1 from other atoms.", "r²SCAN+rVV10": 2.17, "RPBE": 0.94, "rev-vdW-DF2": 1.6}, {"member": "18.9 per nm², or 3/2 for each (1×1) cell of the unreconstructed face", "note": "Bonds cut: 3 Al–Cl. It had 1 of its 1 ligand already.", "r²SCAN+rVV10": 2.71, "RPBE": 1.91, "rev-vdW-DF2": 2.21}], "agreement": {"margin": 0.03, "all methods": {"on_each_member's_sign": {"agree": 6, "disagree": 0}, "on_each_pair's_order": {"agree": 12, "disagree": 2, "too_close_to_tell": 1}}, "RPBE against r²SCAN+rVV10": {"on_each_member's_sign": {"agree": 6, "disagree": 0}, "on_each_pair's_order": {"agree": 13, "disagree": 1, "too_close_to_tell": 1}, "mean_difference": -0.865, "mean_absolute_difference_as_percent_of_the_mean_size": 36.4, "mean_absolute_difference_in_changes_between_members_as_percent_of_their_mean_size": 94.5}, "rev-vdW-DF2 against r²SCAN+rVV10": {"on_each_member's_sign": {"agree": 6, "disagree": 0}, "on_each_pair's_order": {"agree": 12, "disagree": 2, "too_close_to_tell": 1}, "mean_difference": -0.442, "mean_absolute_difference_as_percent_of_the_mean_size": 18.6, "mean_absolute_difference_in_changes_between_members_as_percent_of_their_mean_size": 59.4}}}, {"quantity": "the energy to take off AlCl₃(g), in eV", "methods_and_checks": ["r²SCAN+rVV10. Each value is one local removal from the lowest structure that a search found, with ligands from within 5 Å. What stays behind was only relaxed, so a value is an upper bound, and can jump by several eV between members with the atom that was within reach and how well its hole heals. All the methods share those structures, so their agreement doesn't make such a jump a trend in etching. None has been checked against a measurement. RPBE and rev-vdW-DF2 are single points on the r²SCAN+rVV10 structures and lattice, and of those only rev-vdW-DF2 has dispersion. The cell keeps the untreated lattice, so a modified layer can be strained. Energies have no zero-point, thermal or spin–orbit terms, and none is a barrier."], "members": [{"member": "3.1 per nm², or 1/4 for each (1×1) cell of the unreconstructed face", "note": "Bonds cut: 1 Al–Al and 2 Al–Cl. It had 3 of its 3 ligands already. With the rest in its lowest known form it would be 1.44 eV in r²SCAN+rVV10.", "r²SCAN+rVV10": 1.66, "RPBE": 0.72, "rev-vdW-DF2": 1.55}, {"member": "6.3 per nm², or 1/2 for each (1×1) cell of the unreconstructed face", "note": "Bonds cut: 2 Al–Cl. It had 3 of its 3 ligands already.", "r²SCAN+rVV10": 1.27, "RPBE": 0.35, "rev-vdW-DF2": 1.22}, {"member": "9.4 per nm², or 3/4 for each (1×1) cell of the unreconstructed face", "note": "Bonds cut: 2 Al–Cl. It had 3 of its 3 ligands already.", "r²SCAN+rVV10": 1.19, "RPBE": 0.04, "rev-vdW-DF2": 1.12}, {"member": "12.6 per nm², or 1 for each (1×1) cell of the unreconstructed face", "note": "Bonds cut: 2 Al–Cl. It had 3 of its 3 ligands already.", "r²SCAN+rVV10": 1.27, "RPBE": -0.24, "rev-vdW-DF2": 1.08}, {"member": "18.9 per nm², or 3/2 for each (1×1) cell of the unreconstructed face", "note": "Bonds cut: 2 Al–Cl. It had 3 of its 3 ligands already.", "r²SCAN+rVV10": 1.16, "RPBE": 0.41, "rev-vdW-DF2": 1.07}], "agreement": {"margin": 0.03, "all methods": {"on_each_member's_sign": {"agree": 4, "disagree": 1}, "on_each_pair's_order": {"agree": 5, "disagree": 4, "too_close_to_tell": 1}}, "RPBE against r²SCAN+rVV10": {"on_each_member's_sign": {"agree": 4, "disagree": 1}, "on_each_pair's_order": {"agree": 5, "disagree": 3, "too_close_to_tell": 2}, "mean_difference": -1.05, "mean_absolute_difference_as_percent_of_the_mean_size": 80.5, "mean_absolute_difference_in_changes_between_members_as_percent_of_their_mean_size": 162.0}, "rev-vdW-DF2 against r²SCAN+rVV10": {"on_each_member's_sign": {"agree": 5, "disagree": 0}, "on_each_pair's_order": {"agree": 6, "disagree": 1, "too_close_to_tell": 3}, "mean_difference": -0.102, "mean_absolute_difference_as_percent_of_the_mean_size": 7.8, "mean_absolute_difference_in_changes_between_members_as_percent_of_their_mean_size": 29.6}}}, {"quantity": "the energy to take off AlCl₂(g), in eV", "methods_and_checks": ["r²SCAN+rVV10. Each value is one local removal from the lowest structure that a search found, with ligands from within 5 Å. What stays behind was only relaxed, so a value is an upper bound, and can jump by several eV between members with the atom that was within reach and how well its hole heals. All the methods share those structures, so their agreement doesn't make such a jump a trend in etching. None has been checked against a measurement. RPBE and rev-vdW-DF2 are single points on the r²SCAN+rVV10 structures and lattice, and of those only rev-vdW-DF2 has dispersion. The cell keeps the untreated lattice, so a modified layer can be strained. Energies have no zero-point, thermal or spin–orbit terms, and none is a barrier."], "members": [{"member": "6.3 per nm², or 1/2 for each (1×1) cell of the unreconstructed face", "note": "Bonds cut: 2 Al–Cl. It had 2 of its 2 ligands already.", "r²SCAN+rVV10": 2.54, "RPBE": 1.83, "rev-vdW-DF2": 2.44}, {"member": "9.4 per nm², or 3/4 for each (1×1) cell of the unreconstructed face", "note": "Bonds cut: 2 Al–Cl. It had 2 of its 2 ligands already.", "r²SCAN+rVV10": 2.39, "RPBE": 1.44, "rev-vdW-DF2": 2.31}], "agreement": {"margin": 0.03, "all methods": {"on_each_member's_sign": {"agree": 2, "disagree": 0}, "on_each_pair's_order": {"agree": 1, "disagree": 0}}, "RPBE against r²SCAN+rVV10": {"on_each_member's_sign": {"agree": 2, "disagree": 0}, "on_each_pair's_order": {"agree": 1, "disagree": 0}, "mean_difference": -0.83, "mean_absolute_difference_as_percent_of_the_mean_size": 33.7, "mean_absolute_difference_in_changes_between_members_as_percent_of_their_mean_size": 160.0}, "rev-vdW-DF2 against r²SCAN+rVV10": {"on_each_member's_sign": {"agree": 2, "disagree": 0}, "on_each_pair's_order": {"agree": 1, "disagree": 0}, "mean_difference": -0.09, "mean_absolute_difference_as_percent_of_the_mean_size": 3.7, "mean_absolute_difference_in_changes_between_members_as_percent_of_their_mean_size": 13.3}}}]}